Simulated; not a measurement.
{"formula": "NbNiB", "space_group": "C2/m", "property": "relaxed structure and formation energy", "method": {"name": "r²SCAN", "program": "dft", "known_error": "On alloys and other crystals with few anions or none in our tests, it missed measured formation enthalpies by 0.05 eV per atom and volumes by 1.5% on average. Its competing phases and elements may have used any of our builds. Put on one zero, their energies agreed within 0.13 meV per atom in nine of ten, but about one magnetic run in fifty ended in another state."}, "notes": ["A learned potential took the relaxation's first steps, and DFT finished it. No distortion of lower symmetry was looked for, except any that an order of spins or orbitals brings, so the crystal may be unstable against one.", "The hull is built from a list of measured and predicted phases of these elements, in the same method. Most of those were relaxed by a learned potential and then loosely by DFT, which in a few left the potential's cell as it was.", "In our tests the cohesive energies of 22 transition metals missed by 0.4 eV per atom on average, and a compound carries its elements' errors in proportion.", "The states at the Fermi level are averaged over about 0.1 eV.", "The formation energy is relative to bcc Nb, ferromagnetic fcc Ni and α-rhombohedral B."], "values": {"formation_energy_eV_per_atom": -0.596, "energy_above_hull_meV_per_atom": 26, "cohesive_energy_eV_per_atom": 6.35, "band_gap_eV": 0.0, "states_at_fermi_level_per_eV_per_atom": 0.4, "unenhanced_sommerfeld_coefficient_mJ_per_K2_per_mol_of_atoms": 0.94, "density_g_per_cm3": 8.18, "volume_Å3_per_atom": 10.99, "magnetic_order": "none", "dimensions_of_bonding": 3, "is_polar": false, "nearest_neighbours_Å": {"B–B": 1.83, "Ni–B": 2.15, "Nb–B": 2.39}, "neighbours": {"Nb": "5 B (2 at 2.39, 2 at 2.42 and 1 at 2.49 Å), 6 Ni at 2.64 to 2.78 Å and 6 Nb at 2.95 to 3.30 Å", "Ni": "3 B (2 at 2.15 and 1 at 2.26 Å), 3 Ni (2 at 2.51 and 1 at 2.68 Å) and 6 Nb at 2.64 to 2.78 Å", "B": "1 B at 1.83 Å, 3 Ni (2 at 2.15 and 1 at 2.26 Å) and 5 Nb (2 at 2.39, 2 at 2.42 and 1 at 2.49 Å)"}, "lowest_mixture_of_other_formulas": [{"formula": "NbB", "space_group": "Cmcm", "share_of_atoms": 0.529, "formation_energy_eV_per_atom": -0.851, "structure_is_from": "the Materials Project"}, {"formula": "Nb3Ni20B6", "space_group": "Fm-3m", "share_of_atoms": 0.333, "formation_energy_eV_per_atom": -0.358, "structure_is_from": "the Materials Project"}, {"formula": "NbNi3", "space_group": "Pmmn", "share_of_atoms": 0.138, "formation_energy_eV_per_atom": -0.281, "structure_is_from": "the Materials Project"}], "energy_above_that_mixture_meV_per_atom": 12}, "measured": ["Measured on NbNiB (Cmcm): volume 11.41 Å³/atom (diffraction)."], "structure": {"cell": {"a": 8.519, "b": 3.299, "c": 5.877, "beta": 127.02}, "sites": [["Nb", "4i", 0.0712, 0, 0.3208], ["Ni", "4i", 0.3137, 0, 0.9124], ["B", "4i", 0.3718, 0, 0.3422]], "relaxed_in": "r²SCAN", "before_relaxation": {"source": "a calculated one from the Alexandria database", "space_group": "C2/m", "cell": {"a": 8.589, "b": 3.313, "c": 5.928, "beta": 126.96}, "sites": [["Nb", "4i", 0.072, 0, 0.3219], ["Ni", "4i", 0.3132, 0, 0.911], ["B", "4i", 0.3731, 0, 0.3437]]}}, "notes_on_the_results": {"notes": ["The crystal lies 26 meV per atom above another structure of this formula, one from our own calculations in space group Pnma. That structure has a formation energy of −0.622 eV per atom and 10.9 Å³ per atom, and is listed with 12 atoms in its primitive cell. On its own mesh of k-points, that structure's gap is zero in r²SCAN.", "Another structure of this formula, a measured one (COD 1511255) in space group Cmcm, lies 1 meV per atom above the crystal, which counts as a tie, and has nearly the same volume.", "No lower state came from starting with parallel or opposed spins."]}, "run_times": {"relaxation_and_ground_state": ["The learned potential PET-OMat, first guess at the structure, which DFT may not use (6 atoms): 7 s on 4 vCPUs (Intel Xeon).", "r²SCAN single point, 10 runs (6 atoms): from 4 s (540 k-points, light settings) to 20 s (450 k-points, spin-polarised, light settings) on 4 vCPUs, summing to 98 s.", "r²SCAN single point, 4 runs (12 atoms, spin-polarised, light settings): from 5 s (288 k-points) to 18 s (270 k-points) on 16 vCPUs, summing to 35 s.", "r²SCAN relaxation (6 atoms, 648 k-points, 6 steps): 5 s on 16 vCPUs (AMD EPYC).", "r²SCAN single point with band energies (6 atoms, 672 k-points, bands at 852 k-points): 4 s on 16 vCPUs (AMD EPYC).", "Together these used 19 vCPU-minutes."]}}